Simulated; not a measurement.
{"formula": "Tl2ZnNp3O12", "space_group": "C2/m", "property": "magnetic ground state among collinear orders", "method": {"name": "r²SCAN", "program": "dft", "known_error": "On compounds of Ce, Yb and the actinides in our tests, it told rightly whether a magnet has a net moment or is an antiferromagnet in 29 of 41, and gave moments to 30 of 43 that have no magnetic order."}, "notes": ["The moments are spins alone, and a site's is that within a sphere whose radius is about 0.4 of its atom's shortest bond.", "A label such as Np2 counts that element's sites, in the structure's order.", "The values with spin–orbit coupling rest on a further run, with no atom moved and the spins started along c. All the others leave it out.", "The polarisation is averaged over about 0.1 eV.", "A partly filled 5f shell has several states in r²SCAN, and a calculation can end in one that is up to 0.1 eV per atom above the lowest, with another gap and another ranking of the magnetic orders. An order of the 5f electrons can distort a crystal far more here than it really does: in our tests it strained a cubic one by 3.5%.", "The moments on neptunium are the spins alone, without the orbital moment, which opposes the spin and is usually as large or larger. The real moments on neptunium, and their order, may be quite different, or they may vanish.", "r²SCAN can give a metal moments that are too large, or that the real one lacks, and can choose the wrong order."], "caution": "Some of these results are doubtful; see the notes after them.", "values": {"magnetic_order": "ferromagnetic", "kind_of_order_is_decided_in_this_method": false, "net_moment_μB_per_formula_unit": 1.0, "magnetisation_T": 0.037, "site_moments_μB": {"Np2": 0.46, "O2": -0.03}, "spin_polarisation_at_fermi_level_percent": 100, "whole_band_gap_of_the_insulating_spin_eV": 1.06, "with_spin_orbit": {"sizes_of_spin_moments_μB": {"Np": {"from": 0.01, "to": 0.38}}, "net_spin_moment_μB_per_formula_unit": 0.88}, "without_it_on_the_same_k_points": {"sizes_of_spin_moments_μB": {"Np": {"from": 0.01, "to": 0.46}}, "net_spin_moment_μB_per_formula_unit": 1.0}}, "structure": {"cell": {"a": 12.437, "b": 7.856, "c": 7.407, "beta": 120.51}, "sites": [["Tl", "4i", 0.4251, 0, 0.6849], ["Zn", "2a", 0, 0, 0], ["Np", "2c", 0, 0, 0.5], ["Np", "4e", 0.25, 0.25, 0], ["O", "4i", 0.0612, 0, 0.3196], ["O", "4i", 0.3286, 0, 0.0669], ["O", "8j", 0.1239, 0.194, 0.681], ["O", "8j", 0.1274, 0.1885, 0.0611]], "relaxed_in": "r²SCAN", "starting_structure": "a calculated one from the Alexandria database"}, "ground_state": {"method": "r²SCAN", "program": "dft", "energy_above_hull_meV_per_atom": 79}, "notes_on_the_results": {"notes": ["By their coarse meshes of k-points, the list's energies can be several meV off.", "The crystal's relaxation moved far from the starting structure.", "The crystal's relaxation began in space group R-3m with 18 atoms in the primitive cell, and didn't keep that symmetry.", "The magnetic order is undecided, since the lowest states are too close to rank with confidence. One of them has opposed spins and no net moment, and the values are for another.", "This is the lowest state found from seven collinear starts. The list's distances and energies, per magnetic atom, are from rougher runs with fewer k-points, on the structure relaxed from parallel spins. With the two compared states relaxed and with the full k-points, the best other state lies within 0.1 meV per magnetic atom of it. The list leaves out further states, from −0.1 up. The atoms that count as magnetic here are 2/3 of the Np.", "The ground state's Fermi level lies less than 0.1 eV above a gap of about 0.5 eV, with 1 electron between them for every 18 atoms, and less than 0.1 eV below a gap of about 0.4 eV, with 1 hole between them for every 18 atoms. It is a half-metal, with its gap in the minority spin. r²SCAN puts the filled 5f levels of neptunium too high and the empty ones too low, which can close a gap, and then makes its magnetic order and spin polarisation unreliable. Such salts are usually insulators, so the real crystal may well have a gap."]}}